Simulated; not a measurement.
{"formula": "Hf2ZrN4", "space_group": "Cmcm", "property": "core-level shift in X-ray photoemission", "of": {"line": "Zr 3d", "reference": "zirconium, in space group 194"}, "method": {"name": "r²SCAN without spin–orbit coupling, with a core electron taken out of one atom in a supercell of 70 atoms, and the valence electrons relaxed (ΔSCF). Our own script subtracts the reference crystal's result", "program": "VASP 6.6.1, with our DFT code and pydefect 0.10.1 for a charged supercell's images", "known_error": "In our tests on 31 lines of mostly covalent crystals with a gap and no oxygen or halogen, it missed the measured shifts by 0.3 eV on average, usually too high, and by about 0.9 in diamond, AlN and ZnS, while in ionic oxides most shifts were about 1 eV too high."}, "notes": ["The hole leaves the supercell charged. The screening part includes a correction of +0.20 eV for its periodic images, with the electrons' permittivity of 9.1 to 12.1 that our DFT code gives in r²SCAN.", "Counted from the valence band's top, as the known error's measurements of such crystals are too, a shift tells as much of that top as of the atom's charge. Counted from the Fermi level, as most spectra are, the line would lie higher by up to that top's real distance from the conduction band. The top is r²SCAN's, whose error differs between kinds of state, so a small shift between two crystals with unlike tops may be the functional's.", "A positive shift is a higher binding energy than the reference's. The initial-state part is from the level's depth in the ground state, and the screening part is positive where the hole is screened less well than in the reference. Satellites, vibrations and surfaces are left out.", "The level's depth is from the crystal's own cell, and the screening part from two runs of the supercell with the same settings, with the hole and without. There the hole's atom is a species of its own, and the others may have softer PAW files.", "The reference was calculated at its measured structure."], "caution": "The crystal's structure or ground state is in some doubt; see the notes after the results.", "values": {"binding_energy_from_the_valence_band_top_eV": 180.1, "binding_energy_shift_eV": 1.3, "initial_state_part_eV": 0.12, "screening_part_eV": 1.17, "counted_from": "the valence band's top", "reference_counted_from": "the Fermi level"}, "structure": {"cell": {"a": 3.105, "b": 10.362, "c": 10.425}, "sites": [["Hf", "8f", 0, 0.3684, 0.0726], ["Zr", "4c", 0, 0.1151, 0.25], ["N", "4a", 0, 0, 0], ["N", "4c", 0, 0.4726, 0.25], ["N", "8f", 0, 0.27, 0.6205]], "relaxed_in": "r²SCAN", "starting_structure": "a calculated one from the Open Quantum Materials Database"}, "ground_state": {"method": "r²SCAN", "program": "our DFT code", "energy_above_hull_meV_per_atom": 0, "magnetic_order": "none"}, "notes_on_the_results": {"notes": ["The remaining notes are on the crystal's structure and ground state.", "In r²SCAN, a gap as narrow as this crystal's is often half the real one, or less."]}, "run_times": {"this_property": ["Our DFT code, r²SCAN DFPT permittivity and Born charges with their ground state (14 atoms, 192 k-points, further k-points of its own for the field's response): 65 s on 16 vCPUs (AMD EPYC).", "pydefect, image-charge correction: 1 s on 4 vCPUs (AMD EPYC).", "Its runs, timed or not, include those on its reference."]}}